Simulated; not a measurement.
{"formula": "Pb3IrO7", "space_group": "Cmcm", "property": "orbital make-up of the electronic states", "method": {"name": "r²SCAN, with Löwdin's projections of the states", "program": "our DFT code", "known_error": "In our tests on 61 crystals, our DFT code and VASP agreed within 0.05 eV on a centre and 1 point on a share nine times in ten, but another choice of orbitals often changes a share by 10 to 60% of itself, and typically moves a centre by 0.1 eV, or by 0.3 for an early metal's d and 0.7 for a metal's p."}, "notes": ["Our DFT code projects the states on free atoms' orbitals, made orthogonal by Löwdin's method, and our own script averages over energy, so counts and shares are approximate.", "A shell's centre is the mean energy of the middle 80% of its filled states, over all its element's atoms, and its marks are the means around their 10% and 90% points. Its count includes its share of the bonds, so a formally empty shell has one too.", "What a shell has below the lowest energy that is counted, as in the 2s bands of N, O and F, is left out, so its count can be short.", "Energies are from the valence-band top, and states are counted down to −12 eV, or −17 for Pb 6s. A shell may have gaps between its marks, so its centre is a mean and needn't be a level. Weight in a distant band can pull a mark far out, and the centre too.", "The shares of the highest filled and the lowest empty state are means over any states that are degenerate with them. Those within 0.3 eV can differ, since a flatter band nearby can outweigh that state.", "The rest of the states lies in shells that aren't named, such as most elements' outer s, or in no orbital, as between the atoms. Most metals' empty p shells aren't projected on, so their neighbours' counts and shares take in part of that weight.", "These states are calculated without spin–orbit coupling, which would split Ir 5d and Pb 6p, and could mix or swap the make-up of the band edges.", "The remaining notes are on the crystal's structure and ground state.", "With spin–orbit coupling a gap in r²SCAN is usually too narrow, so it needn't be nearer the real one than the gap without.", "The magnetic orders were compared without spin–orbit coupling, which is strong on Ir, and can change which is lowest.", "r²SCAN can choose the wrong magnetic order, or give one to a crystal that really has none."], "caution": "The crystal's structure or ground state is in some doubt; see the notes after the results.", "values": {"filled_shells": {"Pb 6s": {"electrons_per_atom": 1.4, "centre_eV": -6.87, "lower_mark_eV": -8.9, "upper_mark_eV": -1.0}, "Pb 6p": {"electrons_per_atom": 0.9, "centre_eV": -4.32, "lower_mark_eV": -6.6, "upper_mark_eV": -1.6}, "Ir 5d": {"electrons_per_atom": 6.5, "centre_eV": -3.7, "lower_mark_eV": -7.1, "upper_mark_eV": -0.4}, "O 2p": {"electrons_per_atom": 4.8, "centre_eV": -3.68, "lower_mark_eV": -7.0, "upper_mark_eV": -1.5}}, "shares_within_0.3_eV_of_the_valence_band_top_percent": {"O 2p": 45, "Ir 5d": 42, "Pb 6s": 7, "Pb 6p": 5, "the rest": 2}, "shares_within_0.3_eV_of_the_conduction_band_bottom_percent": {"O 2p": 43, "Ir 5d": 32, "Pb 6s": 16, "Pb 6p": 5, "the rest": 5}, "shares_of_the_highest_filled_state_percent": {"O 2p": 54, "Ir 5d": 32, "Pb 6s": 11, "Pb 6p": 2, "the rest": 1}, "shares_of_the_lowest_empty_state_percent": {"O 2p": 38, "Ir 5d": 37, "Pb 6s": 15, "Pb 6p": 4, "the rest": 6}}, "structure": {"cell": {"a": 10.5, "b": 7.585, "c": 7.474}, "sites": [["Pb", "4a", 0, 0, 0], ["Pb", "8g", 0.2229, 0.2729, 0.25], ["Ir", "4b", 0, 0.5, 0], ["O", "4c", 0, 0.4146, 0.25], ["O", "8g", 0.1581, 0.0031, 0.25], ["O", "16h", 0.1292, 0.3158, 0.5258]], "relaxed_in": "r²SCAN", "starting_structure": "a calculated one from the Alexandria database"}, "ground_state": {"method": "r²SCAN", "program": "our DFT code", "energy_above_hull_meV_per_atom": 24, "magnetic_order": "antiferromagnetic"}, "notes_on_the_results": {"notes": ["The remaining notes are on the crystal's structure and ground state.", "The crystal lies 24 meV per atom above another structure of this formula, one built by analogy with a form of Nd₃IrO₇, in space group Cmcm too but with its atoms arranged differently.", "Without a U, the gap in r²SCAN of a compound with moments on an open d shell can be several times too narrow."]}, "run_times": {"this_property": ["Our DFT code, r²SCAN single point with density of states (44 atoms, 60 k-points, 360-point k-mesh for the density of states, spin-polarised): 8.2 min on 16 vCPUs (Intel Xeon)."]}}